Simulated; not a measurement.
{"formula": "K2Mg(CO3)2", "space_group": "R-3m", "property": "infrared spectrum", "method": {"name": "r²SCAN, from the harmonic vibrations at Γ and the Born charges", "program": "dft", "known_error": "In our tests of r²SCAN on 200 measured infrared and Raman lines of 41 crystals, half of the frequencies were within 1.6% and nine in ten within 7%, soft ones worst, but no intensity was compared with a measurement."}, "notes": ["By symmetry, the optical modes are 4A1g + 5Eg, seen in Raman spectra alone; 4A2u + 5Eu, seen in infrared spectra alone; and A1u + A2g, seen in neither.", "Only a few kinds of bond are examined in naming a mode's motion, so it may also stretch others.", "The lines are at their harmonic, transverse frequencies. Stability away from Γ wasn't calculated. Intensities are areas, averaged over directions and for a mole of the formula as it's written. A relative one has the largest as 100, and is null where symmetry forbids the line. Brackets give the direction of the field that is absorbed. Only the main shares of the kinetic energy are given.", "The remaining notes are on the crystal's structure and ground state.", "The gap in r²SCAN is typically 20 to 30% too narrow, by our tests."], "values": {"infrared_active_lines": 9, "strongest_line_cm-1": 1443, "its_intensity_km_per_mol": 4996, "total_intensity_km_per_mol": 6866, "highest_polar_longitudinal_frequency_cm-1": 1569, "lines": [{"frequency_cm-1": 79, "symmetry": "Eg", "relative_intensity": null, "raman_active": true, "kinetic_energy": "O 70%, K 21%"}, {"frequency_cm-1": 127, "symmetry": "A1g", "relative_intensity": null, "raman_active": true, "kinetic_energy": "K 99%"}, {"frequency_cm-1": 144, "symmetry": "A2u (∥ c)", "relative_intensity": 3, "raman_active": false, "kinetic_energy": "K 63%, O 29%"}, {"frequency_cm-1": 163, "symmetry": "A2g", "relative_intensity": null, "raman_active": false, "kinetic_energy": "O 100%", "motion": "turns CO₃ groups"}, {"frequency_cm-1": 191, "symmetry": "Eg", "relative_intensity": null, "raman_active": true, "kinetic_energy": "K 64%, O 36%"}, {"frequency_cm-1": 193, "symmetry": "Eu (⊥ c)", "relative_intensity": 3, "raman_active": false, "kinetic_energy": "K 64%, O 20%"}, {"frequency_cm-1": 205, "symmetry": "A1u", "relative_intensity": null, "raman_active": false, "kinetic_energy": "O 100%", "motion": "turns CO₃ groups"}, {"frequency_cm-1": 232, "symmetry": "Eu (⊥ c)", "relative_intensity": 3, "raman_active": false, "kinetic_energy": "O 86%", "motion": "turns CO₃ groups"}, {"frequency_cm-1": 240, "symmetry": "Eg", "relative_intensity": null, "raman_active": true, "kinetic_energy": "O 76%, K 15%"}, {"frequency_cm-1": 267, "symmetry": "A1g", "relative_intensity": null, "raman_active": true, "kinetic_energy": "O 77%, C 22%", "motion": "shifts CO₃ groups"}, {"frequency_cm-1": 312, "symmetry": "Eu (⊥ c)", "relative_intensity": 21, "raman_active": false, "kinetic_energy": "Mg 64%, O 34%", "motion": "stretches Mg–O"}, {"frequency_cm-1": 350, "symmetry": "A2u (∥ c)", "relative_intensity": 4, "raman_active": false, "kinetic_energy": "Mg 88%", "motion": "stretches Mg–O"}, {"frequency_cm-1": 688, "symmetry": "Eu (⊥ c)", "relative_intensity": 0, "raman_active": false, "kinetic_energy": "O 91%", "motion": "bends CO₃ groups"}, {"frequency_cm-1": 688, "symmetry": "Eg", "relative_intensity": null, "raman_active": true, "kinetic_energy": "O 92%", "motion": "bends CO₃ groups"}, {"frequency_cm-1": 861, "symmetry": "A2u (∥ c)", "relative_intensity": 2, "raman_active": false, "kinetic_energy": "C 80%, O 20%", "motion": "bends CO₃ groups"}, {"frequency_cm-1": 880, "symmetry": "A1g", "relative_intensity": null, "raman_active": true, "kinetic_energy": "C 78%, O 22%", "motion": "bends CO₃ groups"}, {"frequency_cm-1": 1108, "symmetry": "A2u (∥ c)", "relative_intensity": 0, "raman_active": false, "kinetic_energy": "O 100%", "motion": "stretches C–O symmetrically"}, {"frequency_cm-1": 1111, "symmetry": "A1g", "relative_intensity": null, "raman_active": true, "kinetic_energy": "O 100%", "motion": "stretches C–O symmetrically"}, {"frequency_cm-1": 1405, "symmetry": "Eg", "relative_intensity": null, "raman_active": true, "kinetic_energy": "C 74%, O 26%", "motion": "stretches C–O antisymmetrically"}, {"frequency_cm-1": 1443, "symmetry": "Eu (⊥ c)", "relative_intensity": 100, "raman_active": false, "kinetic_energy": "C 74%, O 26%", "motion": "stretches C–O antisymmetrically"}]}, "structure": {"cell": {"a": 5.154, "c": 17.184}, "sites": [["K", "6c", 0, 0, 0.2103], ["Mg", "3a", 0, 0, 0], ["C", "6c", 0, 0, 0.404], ["O", "18h", 0.1443, 0.8557, 0.5947]], "relaxed_in": "r²SCAN", "starting_structure": "a calculated one from the Materials Project"}, "ground_state": {"method": "r²SCAN", "program": "dft", "energy_above_hull_meV_per_atom": 0, "magnetic_order": "none"}, "notes_on_the_results": {"notes": ["The Born charges, as means over directions and each element's atoms, are 1.19 for K, 2.40 for Mg, 2.09 for C and −1.49 for O. A line's dipole needn't follow from the mean Born charges, since their principal values run from 0.31 to 2.99 for C and from −2.52 to −0.82 for O."]}, "run_times": {"this_property": ["r²SCAN DFPT Γ-point phonons, permittivity and Born charges with their ground state (11 atoms, 108 k-points, further k-points of its own for the field's response): 14 s on 16 vCPUs (AMD EPYC)."]}}